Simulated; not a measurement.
{"formula": "BeInAlSe4", "space_group": "I-4", "property": "effective masses", "method": {"name": "r²SCAN without spin–orbit coupling or phonons, as the bare bands' conductivity masses, averaged over each edge's carriers at 300 K", "program": "The DFT code and BoltzTraP2 26.3.1", "known_error": "In our tests against HSE06 with spin–orbit coupling, r²SCAN's mean masses were 8% off for the electrons of 12 semiconductors and 13% off for the holes of nine, which were mostly too light."}, "notes": ["A carrier's mass is the harmonic mean over directions.", "The distance to the next band is the least at one k-point, among the states within 0.1 eV of the edge.", "Spin–orbit coupling on its heavy atoms can change the masses markedly.", "Spin–orbit coupling splits a degenerate valence top, and can make the holes' density-of-states mass lighter.", "The remaining notes are on the crystal's structure and ground state.", "The gap in r²SCAN is typically 20 to 30% too narrow, by our tests."], "structure": {"cell": {"a": 5.577, "c": 10.839}, "sites": [["Be", "2a", 0, 0, 0], ["In", "2b", 0, 0, 0.5], ["Al", "2c", 0, 0.5, 0.25], ["Se", "8g", 0.2181, 0.2283, 0.869]], "relaxed_in": "r²SCAN", "starting_structure": "a calculated one, made by putting other elements into a structure from the Materials Project or the Crystallography Open Database and relaxing it with the learned potential PET-OMat"}, "values": {"electron_mass_mₑ": 0.26, "electron_masses_by_direction_mₑ": {"in the ab plane": 0.2, "along c": 0.52}, "electron_density_of_states_mass_mₑ": 0.26, "effective_density_of_conduction_states_at_300_K_per_cm3": 3.4e+18, "conduction_bottom_at": "Γ", "distance_to_the_next_conduction_band_eV": 0.95, "hole_mass_mₑ": 0.92, "hole_masses_by_direction_mₑ": {"in the ab plane": 0.91, "along c": 0.95}, "hole_density_of_states_mass_mₑ": 2.5, "effective_density_of_valence_states_at_300_K_per_cm3": 9.9e+19, "valence_top_at": "Γ", "distance_to_the_next_valence_band_eV": 0.0}, "ground_state": {"method": "r²SCAN", "program": "dft", "energy_above_hull_meV_per_atom": 4, "magnetic_order": "none"}, "notes_on_the_results": {"notes": ["Two bands meet at the valence top, to within 5 meV."]}, "run_times": {"this_property": ["r²SCAN single point with band energies, 2 runs (7 atoms, 4×4×4 k-mesh): 18 s (bands at 67 k-points) and 18 s (bands at 103 k-points) on 4 vCPUs (Intel Xeon).", "r²SCAN single point with band energies, 4 runs (7 atoms, 4×4×4 k-mesh): from 8 s (bands at 266 k-points) to 19 s (bands at 320 k-points) on 16 vCPUs (Intel Xeon), summing to 49 s.", "BoltzTraP2, band interpolation and Boltzmann transport (7 atoms, 4 bands, 694 irreducible k-points): 32 s on 4 vCPUs (Intel Xeon).", "Together these used 18 vCPU-minutes."]}}